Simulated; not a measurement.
{"formula": "KHg(SCN)3", "space_group": "P2_1/m", "property": "spin–orbit splittings at the band edges", "method": {"name": "r²SCAN with spin–orbit coupling", "program": "dft", "known_error": "In our tests on 11 semiconductors with no atom heavier than tellurium, r²SCAN's split-off energies were typically 5% under the measured ones (in Carrier and Wei, arXiv:cond-mat/0403409), while its gaps are usually too narrow, and its spin splittings have had only one test against measurement (Sakano et al., arXiv:1205.3005)."}, "notes": ["The bands, and so the gap, were made self-consistent with spin–orbit coupling, with no atom moved.", "The crystal has an inversion, which with time reversal keeps every level twofold, so no band's spins are split.", "Coordinates of k are in the reciprocal axes of the conventional cell.", "The remaining notes are on the crystal's structure and ground state.", "The gap in r²SCAN is typically 20 to 30% too narrow, by our tests."], "values": {"r²SCAN_gap_without_the_coupling_eV": 2.35, "r²SCAN_gap_with_the_coupling_eV": 2.35, "valence_top_at": "zone-boundary point k = (0.5, 0, −0.5)", "conduction_bottom_at": "zone-boundary point k = (0, 0, 0.5)", "valence_spin_splitting_meV": 0, "valence_spin_splitting_coefficient_α_eV_Å": 0, "conduction_spin_splitting_meV": 0, "conduction_spin_splitting_coefficient_α_eV_Å": 0}, "structure": {"cell": {"a": 11.028, "b": 4.073, "c": 11.386, "beta": 115.49}, "sites": [["K", "2e", 0.2118, 0.25, 0.0957], ["Hg", "2e", 0.7753, 0.25, 0.3559], ["C", "2e", 0.4744, 0.25, 0.8559], ["C", "2e", 0.704, 0.25, 0.599], ["C", "2e", 0.9672, 0.25, 0.2146], ["N", "2e", 0.5874, 0.25, 0.8758], ["N", "2e", 0.7665, 0.25, 0.7118], ["N", "2e", 0.9405, 0.25, 0.1037], ["S", "2e", 0.0073, 0.25, 0.3726], ["S", "2e", 0.3145, 0.25, 0.829], ["S", "2e", 0.6063, 0.25, 0.4404]], "relaxed_in": "r²SCAN", "starting_structure": "a measured one from the Crystallography Open Database"}, "ground_state": {"method": "r²SCAN", "program": "dft", "energy_above_hull_meV_per_atom": 247, "magnetic_order": "none"}, "notes_on_the_results": {"notes": ["Without the coupling, neither edge is a threefold level that lies clear of the other bands, so no split-off energy is given."]}, "run_times": {"this_property": ["r²SCAN+SOC single point with band energies (22 atoms, 24 k-points, with a search for the band edges over many further k-points): 24 s on 16 vCPUs (AMD EPYC)."]}}